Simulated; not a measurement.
{"formula": "Gd2Pd2Pb", "space_group": "P4/mbm", "property": "magnetic moments under pressure", "method": {"name": "r²SCAN, from cells of slightly less and more volume with the shape and atoms relaxed, at 0 K", "program": "dft", "known_error": "In our tests of r²SCAN on three strongly magnetic metals, the net moment's fall with pressure was within 12% of the measured one in two of them, but three times too small in YFe₂, and in 29 crystals whose d ln m/d ln V was 1 or more, another meta-GGA found no magnetic order in half, and typically differed by a factor of two in the rest."}, "notes": ["The values leave out spin–orbit coupling.", "The remaining notes are on the crystal's structure and ground state.", "r²SCAN can choose the wrong magnetic order in a metal."], "caution": "The crystal's structure or ground state is in some doubt; see the notes after the results.", "structure": {"cell": {"a": 7.824, "c": 3.74}, "sites": [["Gd", "4g", 0.1743, 0.6743, 0], ["Pd", "4h", 0.3749, 0.8749, 0.5], ["Pb", "2b", 0, 0, 0.5]], "relaxed_in": "r²SCAN", "starting_structure": "a measured one from the Crystallography Open Database"}, "values": {"log_moment_slope_with_log_volume": 0.02, "hydrostatic_bulk_modulus_GPa": 87.3}, "ground_state": {"method": "r²SCAN", "program": "dft", "energy_above_hull_meV_per_atom": 0, "magnetic_order": "antiferromagnetic", "kind_of_order_is_decided_in_this_method": false}, "notes_on_the_results": {"notes": ["With 2% less and more volume (steps of 0.02 in ln V), and the shape and atoms relaxed, in the same magnetic order, the pressure changes by +1.83 and −1.67 GPa, which is a bulk modulus of 87.3 GPa. Each 1% of volume changes a by 0.31% and c by 0.38%.", "The integral of the spin density's size, which is 2.93 μB per atom, changes by −0.04% when squeezed and by +0.04% when stretched, so d ln m/d ln V is 0.02.", "The remaining notes are on the crystal's structure and ground state.", "The magnetic order is undecided, since the lowest states are too close to rank with confidence."]}, "run_times": {"this_property": ["r²SCAN relaxation in a fixed cell, 7 runs (20 atoms, 256 k-points, spin-polarised): from 67 s (1 step) to 2.5 min (3 steps) on 16 vCPUs, summing to 12 min."]}}